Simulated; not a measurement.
{"formula": "Ag2CuGeS4", "space_group": "I-4", "property": "plasma frequency and Fermi velocity", "method": {"name": "r²SCAN", "program": "The DFT code and BoltzTraP2 26.3.1", "known_error": "In our tests on 28 metals, its plasma frequencies missed the measured ones by 13% in the median and were mostly too high, most of all in the magnets Fe and FeSn, at 1.7 and 2.6 times the measured."}, "notes": ["BoltzTraP2 interpolated the bands from 242 irreducible k-points. The sums over the Fermi surface are at 300 K, without spin–orbit coupling. The plasma frequency is Drude's, unscreened. All electrons are taken to have one mean free path λ, which isn't calculated. Correlations that make electrons heavier are left out."], "caution": "The crystal's structure or ground state is in some doubt; see the notes after the results.", "values": {"plasma_frequency_eV": 2.26, "rms_fermi_velocity_1e5_m_per_s": 2.12, "resistivity_times_mean_free_path_1e-16_ohm_m2": 23.5, "lowest_plasma_frequency_eV": 2.11, "highest_plasma_frequency_eV": 2.33, "resistivity_times_mean_free_path_along_best_axis_1e-16_ohm_m2": 21.2, "resistivity_times_mean_free_path_along_worst_axis_1e-16_ohm_m2": 30.1}, "structure": {"cell": {"a": 5.63, "c": 10.469}, "sites": [["Ag", "2a", 0, 0, 0], ["Ag", "2c", 0, 0.5, 0.25], ["Cu", "2b", 0, 0, 0.5], ["Ge", "2d", 0, 0.5, 0.75], ["S", "8g", 0.2098, 0.2539, 0.6252]], "relaxed_in": "r²SCAN", "starting_structure": "a calculated one from the Alexandria database"}, "ground_state": {"method": "r²SCAN", "program": "dft", "energy_above_hull_meV_per_atom": 18, "magnetic_order": "none", "kind_of_order_is_decided_in_this_method": false}, "notes_on_the_results": {"notes": ["The plasma frequency is 2.33 eV in the ab plane and 2.11 along c, with a root mean square of 2.26. On their own k-mesh, these sums have 0.90 states per eV and atom at the Fermi level.", "The resistivity times λ is 21.2 × 10⁻¹⁶ Ω m² in the ab plane and 30.1 along c, with a harmonic mean of 23.5.", "The remaining notes are on the crystal's structure and ground state.", "The magnetic order is undecided, since the lowest states are too close to rank with confidence."]}, "run_times": {"this_property": ["r²SCAN single point with band energies (8 atoms, 245 k-points, bands at 67 k-points): 23 s on 4 vCPUs (AMD EPYC).", "r²SCAN single point with band energies, 2 runs (8 atoms, 245 k-points): 18 s (bands at 320 k-points) and 19 s (bands at 242 k-points) on 16 vCPUs (AMD EPYC).", "BoltzTraP2, band interpolation and Boltzmann transport, 2 runs (8 atoms): 4 s (3 bands, 67 irreducible k-points) and 4 s (4 bands, 242 irreducible k-points) on 4 vCPUs (Intel Xeon).", "Together these used 12 vCPU-minutes."]}}